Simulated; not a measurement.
{"formula": "La3Ga3Ge", "space_group": "Imm2", "property": "relaxed structure and formation energy", "method": {"name": "r²SCAN", "program": "dft", "known_error": "On alloys and other crystals with few anions or none in our tests, it missed measured formation enthalpies by 0.05 eV per atom and volumes by 1.5% on average. Its competing phases and elements may have used any of our builds. Put on one zero, their energies agreed within 0.13 meV per atom in nine of ten, but about one magnetic run in fifty ended in another state."}, "notes": ["A learned potential took the relaxation's first steps, and DFT finished it. No distortion of lower symmetry was looked for, except any that an order of spins or orbitals brings, so the crystal may be unstable against one.", "The hull is built from a list of measured and predicted phases of these elements, in the same method. Most of those were relaxed by a learned potential and then loosely by DFT, which in a few left the potential's cell as it was.", "The states at the Fermi level are averaged over about 0.1 eV.", "A label such as La1 counts that element's sites, in the structure's order.", "The formation energy is relative to double hcp La, α-Ga and diamond Ge.", "Our list of phases has no other structure of this formula, so none was compared."], "caution": "Some of these results are doubtful; see the notes after them.", "structure": {"cell": {"a": 4.229, "b": 4.523, "c": 19.145}, "sites": [["La", "2a", 0, 0, 0], ["La", "2a", 0, 0, 0.3702], ["La", "2b", 0, 0.5, 0.6825], ["Ga", "2a", 0, 0, 0.5438], ["Ga", "2a", 0, 0, 0.8221], ["Ga", "2b", 0, 0.5, 0.2508], ["Ge", "2b", 0, 0.5, 0.1207]], "relaxed_in": "r²SCAN", "before_relaxation": {"source": "a calculated one from the Alexandria database", "space_group": "Imm2", "cell": {"a": 4.242, "b": 4.498, "c": 19.192}, "sites": [["La", "2a", 0, 0, 0], ["La", "2a", 0, 0, 0.3683], ["La", "2b", 0, 0.5, 0.6819], ["Ga", "2a", 0, 0, 0.5414], ["Ga", "2a", 0, 0, 0.8236], ["Ga", "2b", 0, 0.5, 0.2506], ["Ge", "2b", 0, 0.5, 0.1193]]}}, "values": {"formation_energy_eV_per_atom": -0.8, "energy_above_hull_meV_per_atom": 58, "cohesive_energy_eV_per_atom": 4.26, "band_gap_eV": 0.0, "states_at_fermi_level_per_eV_per_atom": 0.61, "unenhanced_sommerfeld_coefficient_mJ_per_K2_per_mol_of_atoms": 1.43, "density_g_per_cm3": 6.33, "volume_Å3_per_atom": 26.16, "magnetic_order": "ferromagnetic", "kind_of_order_is_decided_in_this_method": false, "net_moment_μB_per_formula_unit": 1.08, "dimensions_of_bonding": 3, "is_polar": true, "nearest_neighbours_Å": {"Ga–Ge": 2.49, "Ga–Ga": 2.52, "La–Ga": 3.21, "La–Ge": 3.23}, "neighbours": {"La1": "5 Ga (4 at 3.21 and 1 at 3.41 Å), 2 Ge at 3.23 Å and 6 La (4 at 3.97 and 2 at 4.08 Å)", "La2": "7 Ga (2 at 3.22, 4 at 3.23 and 1 at 3.32 Å) and 4 La at 3.97 Å", "La3": "4 Ge at 3.31 Å and 8 Ga (4 at 3.36, 2 at 3.49 and 2 at 3.50 Å)", "Ga1": "2 Ge at 2.58 Å (110° apart) and 7 La (4 at 3.21, 1 at 3.32 and 2 at 3.49 Å)", "Ga2": "2 Ga at 2.52 Å (114° apart) and 7 La (4 at 3.23, 1 at 3.41 and 2 at 3.50 Å)", "Ga3": "1 Ge at 2.49 Å, 2 Ga at 2.52 Å and 6 La (2 at 3.22 and 4 at 3.36 Å)", "Ge": "3 Ga (1 at 2.49 and 2 at 2.58 Å) and 6 La (2 at 3.23 and 4 at 3.31 Å)"}, "lowest_mixture_of_other_formulas": [{"formula": "LaGa2", "space_group": "P6/mmm", "share_of_atoms": 0.429, "formation_energy_eV_per_atom": -0.819, "structure_is_from": "the Materials Project"}, {"formula": "La4Ge3", "space_group": "I-43d", "share_of_atoms": 0.333, "formation_energy_eV_per_atom": -0.974, "structure_is_by_analogy": true}, {"formula": "La2Ga3", "space_group": "Cmcm", "share_of_atoms": 0.238, "formation_energy_eV_per_atom": -0.768, "structure_is_from": "Alexandria"}], "energy_above_that_mixture_meV_per_atom": 58}, "notes_on_the_results": {"notes": ["The relaxed crystal is itself among the listed phases, one from Alexandria.", "The magnetic order is undecided, since the lowest states are too close to rank with confidence. DFT often gives a metal weak moments that the real one lacks, so this one's may not be real."]}, "run_times": {"relaxation_and_ground_state": ["The learned potential PET-MAD, first guess at the structure, which DFT may not use (7 atoms): 10 s on 4 vCPUs (Intel Xeon).", "r²SCAN single point, 7 runs (7 atoms): from 16 s (240 k-points, light settings) to 76 s (240 k-points, spin-polarised, light settings) on 4 vCPUs (AMD EPYC), summing to 6.3 min.", "r²SCAN single point, 11 runs (spin-polarised): from 15 s (14 atoms, 100 k-points, light settings) to 3.4 min (28 atoms, 100 k-points, light settings) on 16 vCPUs, summing to 9.5 min.", "r²SCAN relaxation (7 atoms, 200 k-points, spin-polarised, 6 steps): 44 s on 16 vCPUs (AMD EPYC).", "r²SCAN single point with band energies (7 atoms, 512 k-points, bands at 239 k-points, spin-polarised): 48 s on 16 vCPUs (AMD EPYC).", "Together these used 3.4 vCPU-hours."]}}